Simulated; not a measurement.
{"formula": "MgMnPtO6", "space_group": "P-31c", "property": "magnetocrystalline anisotropy and orbital moments", "method": {"name": "r²SCAN with spin–orbit coupling, by second variation with a local stand-in for r²SCAN's exchange–correlation kernel in the spins' response", "program": "dft", "known_error": "On 20 ferromagnetic metals in our tests, given their measured structures and orders, it had the measured easy direction for 15 and the anisotropy constant within a factor of two for 10, but another order can reverse its sign."}, "notes": ["The finest k-mesh has 2,560 points, with 104 empty bands and a smearing of 0.1 eV.", "The remaining notes are on the crystal's structure and ground state.", "Without a U, r²SCAN can turn an insulating oxide or halide with moments into a metal.", "r²SCAN can give a metal moments that are too large, or that the real one lacks, and can choose the wrong order."], "structure": {"cell": {"a": 4.951, "c": 8.279}, "sites": [["Mg", "2c", "1/3", "2/3", 0.25], ["Mn", "2b", 0, 0, 0], ["Pt", "2d", "2/3", "1/3", 0.25], ["O", "12i", 0.0033, 0.3274, 0.6205]], "relaxed_in": "r²SCAN", "starting_structure": "a calculated one from the Alexandria database"}, "values": {"anisotropy_constant_MJ_per_m3": null}, "ground_state": {"method": "r²SCAN", "program": "dft", "energy_above_hull_meV_per_atom": 210, "magnetic_order": "ferrimagnetic"}, "notes_on_the_results": {"notes": ["None of the figures below is given as a value, since it is an oxide or a halide that comes out as a metal, which is often false and then spoils the anisotropy.", "Spin–orbit coupling is added to the collinear state by second variation. In r²SCAN the spin moments within atomic spheres are Mn 2.38, Pt −0.27, O −0.22 μB. The net spin moment gives μ₀M = 0.13 T.", "The easy axis comes out as c. Spins at right angles to it, along [1 −1 0], cost 1.03 meV per magnetic atom more, so K = 1.88 MJ/m³, to within about 0.67 from the k-points and their smearing.", "Orbital moments within atomic spheres, in second variation, with the spins along c and then along [1 −1 0], and positive where parallel to the atom's spin: Mn −0.002 and −0.004; Pt 0.027 and 0.065; O 0.011 and 0.012 μB."]}, "run_times": {"this_property": ["r²SCAN single point with force-theorem magnetic anisotropy, 2 runs (18 atoms, 320 k-points, spin-polarised): 22 s and 77 s (2,560-point k-mesh for the non-self-consistent bands) on 16 vCPUs (AMD EPYC).", "pymatgen, Ewald sums of magnetic dipoles: 1 s on 4 vCPUs (AMD EPYC).", "Together these used 26 vCPU-minutes."]}}